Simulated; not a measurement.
{"material": "amorphous Sb₂₉Ge₂₀Te₄₄Se₇", "nominal_atomic_percent": {"Ge": 20.0, "Sb": 29.0, "Se": 7.0, "Te": 44.0}, "how_its_cells_were_made": "A learned potential (a NEP) cooled 6 melts of about 100 atoms (starting temperature 1200 K) at 0.7 to 2.1 K/ps, under 0.3 GPa, and another, PET-MAD, annealed them. VASP, in r²SCAN+rVV10 without spin, then relaxed each glass's atoms and volume at 0 K. The melts were cooled under a load, which was chosen to bring six trial glasses near their measured densities. So fast a quench leaves more disorder than a real glass has, and the composition may really crystallise or unmix.", "cells": 6, "density": {"method": "The volume that VASP's r²SCAN+rVV10 gave after the learned potential's quench.", "known_error": "It was about 4% under the measured density in 32 chalcogenide glasses and films.", "g_per_cm3": 5.73}, "thermal_conductivity": {"method": "Calculated by the harmonic theory of Allen and Feldman, in r²SCAN+rVV10 without spin, by our plane-wave PAW DFT code. That relaxed each cell's atoms again at its volume, to 0.003 eV/Å, and found its force constants by perturbation theory, at 300 eV and Γ. They were interpolated to 4×4×4 wavevectors, with the long-ranged forces of the Born charges. Those forces are left out in cells 3, 4, 5 and 6, where the filled and empty levels at that k-point, which may be a defect's, lie within 0.5 eV, and the levels there are smeared by 0.05 eV. A mode's diffusivity sums its couplings to the others by the heat flux, and we gave that sum's delta function a Gaussian's standard deviation of 0.28 to 0.3 meV, which is four spacings of the lower half of the modes. The modes have Bose–Einstein statistics, and the structure is frozen at every temperature. Anharmonicity, the long free paths of sound waves, any electrons' heat and a film's interfaces are left out.", "known_error": "It usually reads low, and it failed its check on changes. For about 35 chalcogenide glasses and films at room temperature, it gave a median of about 0.75 of the measured value, and 0.6 to 1.15 for eight in ten. Most bulk selenides read about 0.7, as did Ge₂Sb₂Te₅, the best-measured film, while one laboratory's films and two Te-rich glasses mostly read high. It followed the changes among bulk Ge–Ga–Se glasses, but among like tellurides it did worse than assuming none. Other temperatures are unchecked, and many such glasses soften or crystallise below 600 K.", "numerical_tests": "In tests on about ten chalcogenide cells, another k-point moved the value at 300 K by up to 4%, and the recommended 500 eV by about 1% at most. Leaving out the Born charges' forces lowered it by 2 to 6%. VASP's force constants, with our own sum, gave 7% more in one cell. Twice the atoms moved GeSe₂'s by −1 ± 3%.", "at_300_k_w_per_m_k": 0.164, "its_standard_error_over_the_cells": 0.007, "by_cell_at_300_k_w_per_m_k": {"1": 0.161, "2": 0.157, "3": 0.198, "4": 0.167, "5": 0.153, "6": 0.148}, "thermal_diffusivity_at_300_k_mm2_per_s": 0.131, "by_temperature_w_per_m_k": {"100 K": 0.153, "150 K": 0.16, "200 K": 0.162, "250 K": 0.163, "300 K": 0.164, "400 K": 0.165, "500 K": 0.165, "600 K": 0.165}}, "minimum_thermal_conductivity": {"method": "Cahill and Pohl's formula, for comparison, with the speeds of sound from Voigt's averages of VASP's r²SCAN+rVV10 elastic constants. For those a learned potential proposed how the ions follow a strain.", "known_error": "It reads high. For about 35 chalcogenides, the value at 300 K was a median 1.3 times the measured one, and 1.1 to 2.1 for eight in ten. Such cells' Young's moduli average about 14% under the measured ones, so the speeds are probably a little low.", "longitudinal_and_transverse_speeds_km_per_s": [2.41, 1.29], "at_300_k_w_per_m_k": 0.27, "at_high_temperature_w_per_m_k": 0.27}, "thermodynamics": {"method": "Our harmonic sums over the same r²SCAN+rVV10 modes of our DFT code, at constant volume.", "known_error": "They weren't checked against measurements. They leave out anharmonicity, expansion, the glass transition and the configurational entropy.", "heat_capacity_j_per_g_k": {"100 K": 0.182, "150 K": 0.203, "200 K": 0.211, "250 K": 0.216, "300 K": 0.218, "400 K": 0.22, "500 K": 0.222, "600 K": 0.222}, "vibrational_entropy_at_300_k_j_per_k_and_mole_of_atoms": 47.8, "zero_point_energy_mev_per_atom": 19.1}, "vibrations": {"method": "Our sums over the same harmonic r²SCAN+rVV10 modes and Allen–Feldman diffusivities of our DFT code, with the cells pooled. A participation ratio is 1 where all atoms share a mode's energy equally.", "known_error": "They weren't checked against measurements. In four cells of various glasses, VASP's wavenumbers agreed within about 5 cm⁻¹ (root mean square). So small a cell describes the lowest band poorly, and overstates a localised mode's participation ratio.", "columns": ["per cent of the modes", "their mean diffusivity in mm²/s", "per cent of the conductivity at 300 K", "their mean participation ratio at Γ", "per cent of the infrared intensity at Γ, by the Born charges of cells 1 and 2"], "by_wavenumber_per_cm": {"0 to 20": [2.7, 0.504, 10.6, 0.35, 1.3], "20 to 40": [11.0, 0.291, 25.0, 0.49, 5.6], "40 to 60": [15.9, 0.206, 25.5, 0.5, 9.1], "60 to 80": [15.1, 0.152, 17.9, 0.48, 8.7], "80 to 100": [9.9, 0.098, 7.5, 0.33, 9.9], "100 to 120": [7.2, 0.061, 3.4, 0.21, 13.9], "120 to 140": [8.8, 0.058, 3.9, 0.24, 16.9], "140 to 160": [11.2, 0.05, 4.2, 0.25, 12.3], "160 to 180": [7.7, 0.027, 1.5, 0.15, 8.0], "180 to 200": [3.9, 0.011, 0.3, 0.06, 5.9], "200 to 220": [3.6, 0.006, 0.2, 0.04, 4.3], "220 to 240": [2.0, 0.004, 0.1, 0.04, 2.9], "240 to 260": [0.6, 0.001, 0.0, 0.03, 0.1], "260 to 280": [0.3, 0.0, 0.0, 0.03, 0.6], "280 to 300": [0.1, 0.001, 0.0, 0.02, 0.5], "300 to 320": [0.1, 0.0, 0.0, 0.02, 0.0]}}, "notes_on_the_results": {"remarks": ["3 of the 6 melts showed Bragg peaks at first, and ended amorphous only when cooled again, faster."]}, "run_times": ["r²SCAN+rVV10 relaxation, perturbation theory with a field and Allen–Feldman sums in our DFT code, 2 runs (98 to 102 atoms): 1,144 to 3,299 s each on 16 vCPUs (AMD EPYC).", "r²SCAN+rVV10 relaxation, perturbation theory and Allen–Feldman sums in our DFT code, 4 runs (98 to 102 atoms): 1,047 to 3,516 s each on 16 vCPUs (AMD EPYC)."]}